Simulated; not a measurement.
{"formula": "RbClF4", "space_group": "I4/mcm", "property": "refractive index and optical absorption", "method": {"name": "r²SCAN by independent particles, moved to HSE06's gap, without excitons, local fields, phonons or spin–orbit coupling", "program": "dft", "known_error": "In our tests on 54 crystals with direct gaps over 1.2 eV, it missed the refractive index measured below the gap by 3% on average, while Abbe numbers were about a quarter too high, and absorption near the edge was often only half the measured."}, "notes": ["Local fields, which are strong in a molecule or a molecular ion, would lower the index most along its bonds, and can halve the birefringence.", "The onsets rest on HSE06's gap, which is too narrow in such halides, and leave out excitons, which lower a real edge and so take back part of that error. In our tests on five, that gap lay from 1.5 eV under the measured edge of absorption to 0.3 above it.", "Coordinates of k are in the reciprocal axes of the conventional cell.", "The remaining notes are on the crystal's structure and ground state.", "The gap of a halide in r²SCAN is typically 25 to 35% too narrow, by our tests."], "caution": "Some of these results are doubtful; see the notes after them.", "structure": {"cell": {"a": 6.342, "c": 11.159}, "sites": [["Rb", "4a", 0, 0, 0.25], ["Cl", "4d", 0, 0.5, 0], ["F", "16l", 0.1434, 0.6434, 0.1148]], "relaxed_in": "r²SCAN", "starting_structure": "a calculated one, made by putting other elements into a structure from the Materials Project or the Crystallography Open Database and relaxing it with the learned potential PET-OMat"}, "values": {"refractive_index_at_long_wavelengths": 1.59, "electronic_permittivity": 2.52, "refractive_index_at_589_nm": 1.61, "refractive_index_at_589_nm_by_polarisation": {"across c": 1.55, "along c": 1.73}, "birefringence_at_long_wavelengths": 0.166, "birefringence_at_589_nm": 0.178, "abbe_number": 34, "onset_of_direct_absorption_at_1_per_μm_eV": 5.97, "onset_above_band_gap_eV": 0.44, "onset_of_direct_absorption_at_10_per_μm_eV": 6.55, "direct_absorption_at_589_nm_per_μm": 0, "efficiency_of_an_ideal_solar_cell_0.5_μm_thick_by_direct_absorption_percent": 0.0}, "ground_state": {"method": "r²SCAN", "program": "dft", "energy_above_hull_meV_per_atom": 7, "magnetic_order": "none"}, "notes_on_the_results": {"notes": ["Every transition is moved up by 1.50 eV, which makes the least direct gap 5.62 eV, as in HSE06. The band gap in HSE06 is 5.54 eV, and without phonons nothing is absorbed between the two.", "The transition across r²SCAN's least direct gap, at the zone-boundary point k = (0, 0, 1), is forbidden or nearly so: its Kane energy 2|p|²/m is under 0.01 eV. The first transition at that point whose mean Kane energy is 1 eV or more lies 0.80 eV higher.", "Direct absorption that is under 1 per μm, but can still matter in a thick piece, begins at the least direct gap of 5.62 eV.", "Some polarisation reaches 1 per μm at 5.86 eV, but from 6.05 to 6.39 eV none does, and only at 6.59 eV do they all. By axis, it is first reached at 6.59 eV across c and 5.86 eV along c. In between, the strongest absorption falls back to 0.00 per μm, at 6.27 eV.", "Up to 13 eV, the mean ε₂, smoothed by 0.1 eV, has peaks of 13 at 6.9 eV, 0.32 at 8.4 eV and 10 at 9.2 eV.", "A weaker band lies below the main absorption, and the onset at 1 per μm may be either's.", "The remaining notes are on the crystal's structure and ground state.", "The crystal lies 7 meV per atom above another structure of this formula, one from Alexandria in space group C2/c."]}, "run_times": {"this_property": ["HSE06 single point with band energies (12 atoms, 3×3×3 k-mesh, bands at 6 k-points): 28 s on 16 vCPUs (Intel Xeon).", "r²SCAN single point with independent-particle optics (12 atoms, 75 k-points, 89 bands, k·p interpolation between the k-points): 27 s on 4 vCPUs (Intel Xeon).", "r²SCAN single point with independent-particle optics (12 atoms, 75 k-points, 1 k-point for the optics, 25 empty bands): 9 s on 4 vCPUs (Intel Xeon).", "Together these used 9.9 vCPU-minutes."]}}